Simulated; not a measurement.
{"formula": "NaP", "space_group": "P2_12_12_1", "property": "elastic stiffness", "method": {"name": "r²SCAN, from the stresses under strains of about 1% with the atoms relaxed, at 0 K", "program": "dft", "known_error": "In our tests of r²SCAN on semiconductors and insulators without moments, the bulk modulus was typically 6% from the measured one (167 crystals), and the shear modulus 4%, mostly too high (57)."}, "notes": ["The constants are the independent ones, in Voigt's notation, with x along a and y in the plane of a and b.", "The first three moduli are a polycrystal's, as Hill's means of Reuss's and Voigt's bounds, and they give the sound speeds and the Debye temperature. The hydrostatic bulk modulus is a single crystal's, in the limit of zero pressure. The minimum conductivity is Cahill's estimate of what vibrations alone would carry in the same solid fully disordered, at high temperature, and isn't the crystal's.", "An elastically stable crystal can still have unstable vibrations.", "The remaining notes are on the crystal's structure and ground state.", "The gap in r²SCAN is typically 20 to 30% too narrow, by our tests."], "structure": {"cell": {"a": 5.605, "b": 6.02, "c": 10.084}, "sites": [["Na", "4a", 0.1149, 0.1125, 0.4185], ["Na", "4a", 0.1557, 0.3349, 0.7843], ["P", "4a", 0.1121, 0.5566, 0.5338], ["P", "4a", 0.1543, 0.1798, 0.1166]], "relaxed_in": "r²SCAN", "starting_structure": "a measured one from the Crystallography Open Database"}, "values": {"bulk_modulus_GPa": 30.0, "shear_modulus_GPa": 14.7, "young_modulus_GPa": 37.9, "poisson_ratio": 0.29, "elastically_stable": true, "elastic_constants_GPa": {"C11": 59.5, "C12": 20.6, "C13": 19.9, "C22": 49.0, "C23": 15.7, "C33": 51.0, "C44": 10.5, "C55": 24.6, "C66": 8.9}, "density_g_per_cm3": 2.11, "hydrostatic_bulk_modulus_GPa": 29.8, "bulk_modulus_bounds_GPa": [29.8, 30.2], "shear_modulus_bounds_GPa": [13.7, 15.7], "universal_anisotropy_index": 0.72, "bulk_over_shear_modulus": 2.04, "young_moduli_along_x_y_z_GPa": [47.0, 40.1, 42.5], "linear_compressibilities_along_x_y_z_per_TPa": [8.15, 13.0, 12.4], "longitudinal_sound_speed_km_per_s": 4.85, "transverse_sound_speed_km_per_s": 2.64, "mean_sound_speed_km_per_s": 2.95, "debye_temperature_K": 317, "minimum_lattice_thermal_conductivity_W_per_m_K": 0.73}, "ground_state": {"method": "r²SCAN", "program": "dft", "energy_above_hull_meV_per_atom": 0, "magnetic_order": "none"}, "run_times": {"this_property": ["r²SCAN relaxation in a fixed cell for the elastic constants, 7 runs (16 atoms, 75 k-points): from 13 s (1 step) to 24 s (5 steps) on 16 vCPUs (AMD EPYC), summing to 2.2 min."]}}